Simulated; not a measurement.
{"formula": "Ba2TmNbO6", "space_group": "Fm-3m", "property": "point defect", "of": {"defect": "Eu on Tm's site"}, "method": {"name": "r²SCAN supercell at one k-point, searched from several starting structures in PBEsol, relaxed in VASP, given its energies by single points in our DFT code, corrected for its size, and set against HSE06's band edges", "program": "VASP 6.6.1 for the supercells' structures, with our DFT code for their energies, our DFT code for the band edges and the permittivity, and pydefect 0.10.1 for the correction", "known_error": "Levels of a 4f shell weren't checked against measurement, but in r²SCAN Eu's lay 1.1 and 2.9 eV nearer the valence band, in two crystals, than an empirical model of spectra puts them; formation energies were 0.5 eV off for Schottky and Frenkel pairs, nearly all in halides, and a like calculation of neutral oxygen vacancies was 0.8 eV off. All those tests but the oxygen vacancies' had VASP's energies for the supercells, and not our DFT code's. The cells weren't relaxed again in our DFT code, which would usually change the energies only slightly. A capture's relaxation and emission peak are more sensitive to that."}, "notes": ["Aligned by the mean electrostatic potential, HSE06's valence-band top lies 0.72 eV below r²SCAN's, and its conduction-band bottom 0.32 eV above r²SCAN's, whose gap is 3.46 eV with the supercell's settings. The 4f electrons of Tm are held in the core, so any band edge, level or trapping that they would bring is left out. Unless it is said below, a deep level stays put while those edges move, so its depth changes by that edge's shift.", "Where Eu has a partly filled d or f shell, its levels are less sure, since r²SCAN misplaces such a shell. Spin–orbit coupling is left out, though it is strong in the f shell of Eu.", "The remaining notes are on the crystal's structure and ground state.", "Tm is calculated as trivalent, with its 4f electrons held in the core, so their moment and levels are left out. Its PAW file is pslibrary's, regenerated with an added f projector that was set by agreement with VASP.", "Tm's empty 4f level may really lie below the conduction band, and narrow the gap.", "The gap in r²SCAN is usually too narrow, unless a real 4f level lies inside it."], "caution": "Some of these results are doubtful; see the notes after them.", "structure": {"cell": {"a": 8.396}, "sites": [["Ba", "8c", 0.25, 0.25, 0.25], ["Tm", "4a", 0, 0, 0], ["Nb", "4b", 0.5, 0.5, 0.5], ["O", "24e", 0.2622, 0, 0]], "relaxed_in": "r²SCAN", "starting_structure": "a calculated one from the Materials Project"}, "values": {"host_band_gap_eV": 4.5, "stable_charges": [2, 1, 0, -1], "transition_levels": [{"charges": "+2/+1", "above_valence_band_eV": 0.72, "below_conduction_band_eV": 3.77}, {"charges": "+1/0", "above_valence_band_eV": 1.15, "below_conduction_band_eV": 3.34}, {"charges": "0/-1", "above_valence_band_eV": 3.47, "below_conduction_band_eV": 1.02}], "formation_energy_with_fermi_level_at_valence_band_top_eV": {"+2": -1.72, "+1": -1.0, "0": 0.15, "-1": 3.63, "-2": 8.43}, "formation_energy_with_fermi_level_in_mid_gap_eV": 0.15, "growth_for_these_energies": {"favours_the_defect": "most", "chemical_potentials_from_elements_at_0_K_eV": {"Eu": -5.01, "Tm": -7.6}, "in_equilibrium_with": ["solid Ba₂EuNbO₆ from the Materials Project"]}, "unpaired_electrons_outside_4f_shells": {"+2": 4, "+1": 5, "0": 6, "-1": 7}, "capture_of_a_carrier": {"charge_before": 1, "captures": "electron", "zero_phonon_line_eV": 3.34, "relaxation_energy_eV": 0.55, "mean_phonon_energy_meV": 96, "huang_rhys_factor": null, "classical_barrier_to_nonradiative_capture_eV": null, "emission_peak_if_radiative_eV": 2.8, "emission_width_at_300_K_eV": 0.55}}, "ground_state": {"method": "r²SCAN", "program": "our DFT code", "energy_above_hull_meV_per_atom": 0, "magnetic_order_without_4f_moments": "none"}, "notes_on_the_results": {"notes": ["Charges from +2 to −2 were calculated, in a supercell of 60 atoms whose images lie 10.3 Å apart. There, at one mean-value k-point, away from Γ, VASP relaxed 17 defect structures with PBEsol, and then, with r²SCAN, the best at each charge that the defect held. A relaxation stops, often at its first step in the second functional, once it is predicted to gain under 4 meV more in the first or 8 meV in the second, and that gain is counted. One that runs out of steps may have up to 50 meV left. The size correction (after Kumagai and Oba) uses a static permittivity of 45.", "The formation energies and levels are from single points in our DFT code with r²SCAN, at the same k-point, on the structures that VASP relaxed: the perfect cell's and the defect's at charges of +2, +1, 0, −1 and −2. The elements' energies are our DFT code's too, as the chemical potentials are. The structures, the spins, the orbitals that decide which states count and the relaxation that follows a capture are VASP's. So are r²SCAN's own gap and band edges above, and the energy by which the perfect crystal traps a carrier, which therefore compares only roughly with the energies here. Our DFT code holds the 4f electrons of Tm in the core too, with an f projector that was set by agreement with VASP.", "At a charge of 0, with six unpaired electrons and 98% of the atoms' spin on one Eu, it has 6 O at 2.24 Å, where Tm had 6 O at 2.20 Å. At a charge of −1, with seven unpaired electrons and 92% of the atoms' spin on one Eu, it has 6 O at 2.28 Å, where Tm had 6 O at 2.20 Å. At a charge of +1, with five unpaired electrons and 87% of the atoms' spin on one Eu, it has 6 O at 2.19 to 2.23 Å, where Tm had 6 O at 2.20 Å. At a charge of +2, with four unpaired electrons and 76% of the atoms' spin on one Eu, it has 6 O at 2.17 to 2.21 Å, where Tm had 6 O at 2.20 Å.", "At a charge of +1 the defect can capture an electron from the conduction-band bottom, which frees 3.34 eV. The atoms then move, by 3.3 amu^½ Å in mass-weighted distance, and give 0.55 eV to phonons, so the emission peaks at 2.80 eV. Of that relaxation, 0.32 eV is the correction for the cell's size, mostly for the ions' polarisation beyond it. The motion and its forces are only those within the cell. By the forces that set off that motion, the phonons' mean energy is 96 meV. That makes the band 0.54 eV wide at half its height in the cold, and 0.55 eV at 300 K. The classical barrier to capture and the Huang–Rhys factor are too sensitive to the small forces that were left on the initial structure to be given. Any error in HSE06's gap passes into these energies. Stiff modes rule the phonons' mean energy, and far softer ones the atoms' motion, so a Huang–Rhys factor made from that energy couldn't be trusted. This isn't the light of a transition within Eu's own d or f shells, which wasn't calculated. The electron is taken from its band's edge, though by this method it first traps itself in this crystal, by 0.18 eV, which would lower the zero-phonon line by as much. In our tests in GaN, this method's emission peaks were 0.15 to 0.9 eV too low.", "O₂ is taken as no richer than at 1000 K and 1 bar, and all else is at 0 K. With the Fermi level less than 1.00 eV above the valence-band top, or less than 0.87 eV below the conduction-band bottom, its energy is below zero, so it would form until it had pushed the Fermi level back.", "At a charge of −2, where it isn't stable, the last carriers may be the band's own, which only so small a cell holds near the defect. Each charge's spin was set by Hund's rule. An electron that might trap itself beside it wasn't sought. Only the nearest neighbours are listed, so longer bonds may be left out. In such a compound of Nb, HSE06's gap may be too wide as well as too narrow, and the levels' depths err with it. The edges' error also passes into the formation energies of charged states, and of those with a shallow or localised carrier.", "Another form of this crystal is 1 meV per atom lower, so this one may be unstable to a distortion that this supercell can't hold."]}, "run_times": {"this_property": ["Our DFT code, r²SCAN single point (10 atoms, 4×4×4 k-mesh): 6 s on 4 vCPUs (AMD EPYC).", "Our DFT code, HSE06 single point (10 atoms, 4×4×4 k-mesh): 11 s on 16 vCPUs (AMD EPYC).", "Our DFT code, r²SCAN single point with band energies (10 atoms, 5×5×5 k-mesh, bands at 4 k-points): 5 s on 4 vCPUs (AMD EPYC).", "Our DFT code, r²SCAN DFPT Γ-point phonons, permittivity and Born charges with their ground state (10 atoms, 4×4×4 k-mesh, 4×4×4 k-mesh for the field's response in a reduced basis, 8×8×8 k-mesh for the sum of the electric susceptibility): 3.4 min on 4 vCPUs (AMD EPYC).", "pydefect, finite-size charge corrections, 19 runs: 2 to 6 s each on 4 vCPUs (AMD EPYC), summing to 50 s.", "Our DFT code, r²SCAN single point, 6 runs (60 atoms, 1 k-point): from 14 s to 47 s (spin-polarised, charged cell) on 16 vCPUs (Intel Xeon), summing to 3.5 min.", "Its runs, timed or not, include those on the perfect crystal, and any on an element, but not those behind its hull of competing phases."]}}